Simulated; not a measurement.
{"formula": "TiFe", "space_group": "Pm-3m", "property": "relaxed structure and ground state", "method": {"name": "LAK", "program": "VASP 6.6.1", "in_general": "The crystal is relaxed with density functional theory in VASP, a plane-wave PAW code, using LAK, a meta-GGA functional, with spin. DFT starts from a learned potential's guess (PET-MAD or PET-OMat) where that lies near the starting structure, and from the starting structure too where the guess goes far. A few collinear magnetic orders are tried wherever a moment survives, and the relaxation keeps the starting symmetry unless such an order lowers it. All this is at 0 K, for perfectly ordered crystals, without zero-point energy, spin–orbit coupling, a Hubbard U or long-range dispersion forces. VASP gives the energies, forces and stresses, and our own optimiser moves the atoms and the cell, with the stress corrected for the finite cutoff."}, "values": {"volume_Å3_per_atom": 14.81, "density_g_per_cm3": 5.82, "formation_energy_eV_per_atom": -0.071, "band_gap_eV": 0.0, "magnetic_order": "ferrimagnetic", "net_spin_moment_μB_per_formula_unit": 0.75, "largest_atomic_spin_moment_μB": 2.6}, "structure": {"cell": {"a": 3.094}, "sites": [["Ti", "1a", 0, 0, 0], ["Fe", "1b", 0.5, 0.5, 0.5]], "relaxed_in": "LAK", "starting_structure": "a measured one from the Crystallography Open Database", "before_relaxation": {"space_group": "Pm-3m", "cell": {"a": 2.976}, "sites": [["Ti", "1a", 0, 0, 0], ["Fe", "1b", 0.5, 0.5, 0.5]]}}, "measured": ["Measured at an unlisted temperature: a = 2.976 Å (Ray et al., Metallurgical Transactions 3, 627, 1972; COD 1522778). The relaxed volume is 12.4% larger."], "notes_on_the_results": {"notes": ["Relaxed TiFe: space group Pm-3m, 2 atoms in the primitive cell, 14.81 Å³ per atom, 5.82 g/cm³", "Neighbours: Ti has 8 Fe at 2.68 Å and 6 Ti at 3.09 Å. Fe has 8 Ti at 2.68 Å and 6 Fe at 3.09 Å.", "Formation energy: −0.071 eV per atom, from ω-Ti (space group P6/mmm, ferrimagnetic in LAK, unlike the real metal; LAK puts this form 16 meV per atom lower than hcp Ti) and ferromagnetic bcc Fe (space group Im-3m).", "Magnetism: ferrimagnetic, with a net moment of 0.75 μB per formula unit (μ₀M = 0.296 T). The moments within atomic spheres, whose radii are about 0.4 of each atom's shortest bond and so grow with it, are Ti −1.15, Fe 2.60 μB.", "This is the lowest state found from nine collinear starts (one more did not converge). On the structure relaxed from parallel spins, rougher runs with fewer k-points give the states these energies in meV per Fe, by the share of pairs that are opposed: this order (all of Fe–Ti at 2.68 Å and none of Fe–Fe at 3.10 Å), 0; 1/3 of Fe–Fe at 3.10 Å (no moment on Ti), +275; 2/3 of Fe–Fe at 3.10 Å (no moment on Ti and 0.5 μB on Fe), +329. Some spins of a parallel start turned over by themselves, so there is no relaxed parallel state to compare with. The list leaves out further states, from +329 up.", "Band gap (LAK): none, so it is a metal. The density of states at the Fermi level, averaged over about 0.1 eV, is 0.82 per eV per atom. Its spin polarisation is 34%, in favour of the minority spin."]}, "run_times": {"this_calculation": ["VASP, LAK single point, 12 runs (light settings): from 35 s (2 atoms, 256 k-points, spin-polarised) to 4.3 h (8 atoms, 432 k-points, spin-polarised) on 4 vCPUs (AMD EPYC), summing to 8.5 h.", "The learned potential PET-OMat, finite-difference Hessian to precondition DFT's relaxation, 3 runs (2 atoms): 9 to 11 s each on 4 vCPUs (AMD EPYC), summing to 30 s.", "VASP, LAK relaxation, 2 runs (2 atoms, 2,048 k-points, spin-polarised): 4.4 min (3 steps) and 5.2 min (4 steps) on 4 vCPUs (AMD EPYC).", "VASP, LAK relaxation (2 atoms, 3,456 k-points, spin-polarised, 3 steps): 5.2 min on 16 vCPUs (AMD EPYC).", "VASP, LAK single point, with its SCF unconverged, 2 runs (8 atoms, 432 k-points, spin-polarised, light settings): 4.0 to 4.3 h each on 4 vCPUs (AMD EPYC).", "VASP, check of an input that wasn't run, unfinished: 2 s on 4 vCPUs (AMD EPYC).", "VASP, LAK single point with band energies (2 atoms, 3,456 k-points, bands at 140 k-points, spin-polarised): 4.1 min on 4 vCPUs (AMD EPYC).", "Together these used 69 vCPU-hours."]}}